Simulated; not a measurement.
{"formula": "RuInSn", "space_group": "P4/nmm", "property": "Mössbauer parameters", "of": {"nucleus": "99Ru"}, "method": {"name": "r²SCAN", "program": "dft", "known_error": "In our tests its isomer shifts missed 11 measured ones by 0.06 mm/s on average, of a range of 1.9."}, "notes": ["The parameters are for atoms at rest. Velocities are for the γ ray of 89.4 keV. The coupling is eQVzz, for the excited level's tabulated quadrupole moment Q of +231 mb (Stone, IAEA, INDC(NDS)-0833, 2021).", "The isomer shift is against Ru metal, from the density at the nucleus by a straight line that is fitted to the measured shifts of 11 sites. Four of those are complex ions, which we calculated in salts of our own choice. We haven't compared this nucleus's calculated couplings with measured ones.", "Spin–orbit coupling is left out, which can move the gradients at and beside In and Sn. In our tests it moved some heavy elements' by next to nothing, and Bi's in Bi₂Se₃ by over half."], "values": {"sites": {"Ru": {"isomer_shift_mm_per_s": -0.69, "quadrupole_coupling_mm_per_s": -0.02, "Vzz_1e21_V_per_m2": -0.27, "asymmetry": 0, "Vzz_axis": "along c"}}}, "structure": {"origin_choice": 2, "cell": {"a": 4.474, "c": 6.12}, "sites": [["Ru", "2a", 0.75, 0.25, 0], ["In", "2c", 0.25, 0.25, 0.2755], ["Sn", "2c", 0.25, 0.25, 0.7452]], "relaxed_in": "r²SCAN", "starting_structure": "a calculated one from the Alexandria database"}, "ground_state": {"method": "r²SCAN", "program": "dft", "energy_above_hull_meV_per_atom": 36, "magnetic_order": "none"}, "notes_on_the_results": {"notes": ["By Löwdin's projections, Ru's d orbitals hold 7.63 electrons, and dxy + dx²−y² − (dxz + dyz)/2 − dz² is −0.19, with z along the axis of Vzz. These counts move charge from anions to cations, so they compare only between sites with like neighbours, and to about 0.03 electron. A positive imbalance makes Vzz more positive, but uneven p orbitals, which aren't counted, often outweigh it."]}, "run_times": {"this_property": ["r²SCAN single point with electric field gradients (6 atoms, 3,042 k-points): 10 s on 16 vCPUs (AMD EPYC).", "r²SCAN single point with electric field gradients (6 atoms, 1,536 k-points): 20 s on 4 vCPUs (AMD EPYC).", "r²SCAN single point (6 atoms, 720 k-points): 16 s on 4 vCPUs (AMD EPYC).", "Together these used 5.1 vCPU-minutes."]}}